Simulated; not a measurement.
{"formula": "YbAl2Se4", "space_group": "Cccm", "property": "electric field gradients and quadrupole couplings", "method": {"name": "r²SCAN", "program": "dft", "known_error": "In our tests on 74 crystals, 83 quadrupole couplings of various elements lay typically 10% from the measured ones, and within 25% four times in five, though small ones can be far off."}, "notes": ["The gradients are for atoms at rest. Vzz is the tensor's principal value of largest size. A coupling is the size of eQVzz/h, for the isotope's tabulated quadrupole moment Q (Stone, IAEA, INDC(NDS)-0833, 2021). A site's number counts its element's sites in the structure's order.", "Spin–orbit coupling is left out, which can move the gradients at and beside Yb. In our tests it moved some heavy elements' by next to nothing, and Bi's in Bi₂Se₃ by over half.", "The remaining notes are on the crystal's structure and ground state.", "r²SCAN binds trivalent Yb too weakly, by about 0.6 eV for each Yb atom beyond its usual error, and divalent YbCl₂ by 0.4, in our tests against measurement.", "r²SCAN puts ytterbium's filled 4f states too high, so the real gap may be much wider than r²SCAN's.", "With spin–orbit coupling a gap in r²SCAN is usually too narrow, so it needn't be nearer the real one than the gap without."], "structure": {"cell": {"a": 6.237, "b": 10.593, "c": 10.61}, "sites": [["Yb", "4a", 0, 0, 0.25], ["Al", "8l", 0.0014, 0.2614, 0], ["Se", "8k", 0.25, 0.25, 0.1722], ["Se", "8l", 0.2319, 0.9212, 0]], "relaxed_in": "r²SCAN", "starting_structure": "a guess, made by putting other elements into another crystal's structure, and relaxing or resizing it with learned potentials"}, "values": {"sites": {"Yb": {"Vzz_1e21_V_per_m2": 5.49, "asymmetry": 0.76}, "Al": {"Vzz_1e21_V_per_m2": -0.96, "asymmetry": 0.35, "Vzz_axis": "at 30° to its shortest bond (to Se)", "isotope": "27Al", "quadrupole_coupling_size_MHz": 3.41, "highest_NQR_line_MHz": 0.999}, "Se1": {"Vzz_1e21_V_per_m2": -11.4, "asymmetry": 0.58}, "Se2": {"Vzz_1e21_V_per_m2": -11.3, "asymmetry": 0.69}}}, "ground_state": {"method": "r²SCAN", "program": "dft", "energy_above_hull_meV_per_atom": 5, "magnetic_order": "none"}, "notes_on_the_results": {"notes": ["By Löwdin's projections, Al's p orbital along the axis of Vzz holds 0.55 electrons, and the two across it 0.55 each on average. These counts move charge from anions to cations, so they compare only between sites with like neighbours, and to about 0.03 electron. In our tests an imbalance of under 0.2 electron followed the gradient poorly."]}, "run_times": {"this_property": ["r²SCAN single point with electric field gradients (14 atoms, 108 k-points): 34 s on 4 vCPUs (Intel Xeon).", "r²SCAN single point (14 atoms, 108 k-points): 46 s on 4 vCPUs (Intel Xeon).", "Together these used 5.3 vCPU-minutes."]}}